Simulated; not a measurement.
{"formula": "Cs2CuH3", "space_group": "P6_3/mmc", "property": "relaxed structure and formation energy", "method": {"name": "r²SCAN+rVV10", "program": "dft"}, "notes": ["A learned potential took the relaxation's first steps, and DFT finished it. No distortion of lower symmetry was looked for, except any that an order of spins or orbitals brings, so the crystal may be unstable against one.", "The hull is built from a list of measured and predicted phases of these elements, in the same method. Most of those were relaxed by a learned potential and then loosely by DFT, which in a few left the potential's cell as it was.", "In our tests the cohesive energies of 22 transition metals missed by 0.4 eV per atom on average, and a compound carries its elements' errors in proportion.", "The formation energy leaves out zero-point energy, which matters with so much hydrogen.", "A label such as Cs1 counts that element's sites, in the structure's order.", "The formation energy is relative to bcc Cs, fcc Cu and H₂ molecules.", "The gap in r²SCAN+rVV10 is typically 20 to 30% too narrow, by our tests."], "values": {"formation_energy_eV_per_atom": -0.185, "energy_above_hull_meV_per_atom": 59, "cohesive_energy_eV_per_atom": 2.3, "band_gap_eV": 2.03, "gap_is_direct": false, "least_direct_gap_eV": 2.33, "density_g_per_cm3": 3.89, "volume_Å3_per_atom": 23.64, "magnetic_order": "none", "dimensions_of_bonding": 3, "is_polar": false, "nearest_neighbours_Å": {"Cu–H": 1.58, "Cs–H": 2.92}, "neighbours": {"Cs1": "6 H at 2.92 Å [CsH₆ octahedron, angles 84 to 96°]", "Cs2": "6 H at 3.35 Å", "Cu": "3 H at 1.58 Å [CuH₃ trigonal plane]", "H": "1 Cu at 1.58 Å and 4 Cs (2 at 2.92 and 2 at 3.35 Å)"}, "shortest_distances_of_other_pairs_Å": {"Cs–Cs": 3.69, "Cs–Cu": 3.69}, "lowest_mixture_of_other_formulas": [{"formula": "CsCuH2", "space_group": "C2/c", "share_of_atoms": 0.667, "formation_energy_eV_per_atom": -0.217, "structure_is_from": "our own calculations"}, {"formula": "CsH", "space_group": "Pm-3m", "share_of_atoms": 0.333, "formation_energy_eV_per_atom": -0.3, "structure_is_from": "the Materials Project"}], "energy_above_that_mixture_meV_per_atom": 59}, "structure": {"cell": {"a": 6.658, "c": 7.39}, "sites": [["Cs", "2a", 0, 0, 0], ["Cs", "2c", "1/3", "2/3", 0.25], ["Cu", "2d", "1/3", "2/3", 0.75], ["H", "6h", 0.8041, 0.6082, 0.25]], "relaxed_in": "r²SCAN+rVV10", "before_relaxation": {"source": "a calculated one, made by putting other elements into a structure from the Materials Project or the Crystallography Open Database and relaxing it with the learned potential PET-OMat", "space_group": "P6_3/mmc", "cell": {"a": 6.609, "c": 8.216}, "sites": [["Cs", "2a", 0, 0, 0], ["Cs", "2c", "1/3", "2/3", 0.25], ["Cu", "2d", "1/3", "2/3", 0.75], ["H", "6h", 0.8078, 0.6156, 0.25]]}}, "notes_on_the_results": {"notes": ["Another structure of this formula, one from Alexandria in space group C2/c, lies 14 meV per atom below the crystal. That structure has a formation energy of −0.200 eV per atom and 23.0 Å³ per atom, and is listed with 12 atoms in its primitive cell. On its own mesh of k-points, that structure's gap is 1.7 eV in r²SCAN+rVV10.", "The CsH in the mixture lies 7 meV per atom below a measured form, which is in space group Fm-3m (COD 9008622).", "No moments survive from a start with parallel spins.", "The band gap is indirect, from K to a point near k = (0, 0, 0.37). The least direct gap lies at a point near k = (0.33, 0.33, 0.44). Here k is in the reciprocal axes of the conventional cell."], "on_the_method": {"known_error": "On compounds with a large volume per atom in our tests, it missed measured formation enthalpies by 0.06 eV per atom and volumes by 1.7% on average. Its competing phases and elements may have used any of our builds. Put on one zero, their energies agreed within 0.13 meV per atom in nine of ten, but about one magnetic run in fifty ended in another state."}}, "run_times": {"relaxation_and_ground_state": ["r²SCAN+rVV10 single point, 2 runs (12 atoms): 8 s (48 k-points, spin-polarised) and 11 s (180 k-points) on 4 vCPUs.", "r²SCAN+rVV10 relaxation (12 atoms, 48 k-points, 6 steps): 9 s on 4 vCPUs (AMD EPYC).", "r²SCAN+rVV10 single point with band energies (12 atoms, 48 k-points, bands at 54 k-points): 6 s on 16 vCPUs (AMD EPYC).", "r²SCAN+rVV10 single point with band energies, 2 runs (12 atoms, 48 k-points): 9 s (bands at 32 k-points) and 13 s (bands at 35 k-points) on 4 vCPUs.", "Together these used 4.9 vCPU-minutes."]}}